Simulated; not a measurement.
{"formula": "Fe2Rh3", "space_group": "I4/mmm", "property": "plasma frequency and Fermi velocity", "method": {"name": "r²SCAN", "program": "The DFT code and BoltzTraP2 26.3.1", "known_error": "In our tests on 28 metals, its plasma frequencies missed the measured ones by 13% in the median and were mostly too high, most of all in the magnets Fe and FeSn, at 1.7 and 2.6 times the measured."}, "notes": ["BoltzTraP2 interpolated the bands from 273 irreducible k-points. The sums over the Fermi surface are at 300 K, without spin–orbit coupling. The plasma frequency is Drude's, unscreened. All electrons are taken to have one mean free path λ, which isn't calculated. Correlations that make electrons heavier are left out.", "These are the figures of the magnetic order that is given, and can change much with that order.", "The remaining notes are on the crystal's structure and ground state.", "r²SCAN puts the magnetic metals Cr, Fe and Co too low in energy beside many of their compounds, so one that has been made can seem unstable, most of all where that element is among its competing phases.", "r²SCAN can give a metal moments that are too large, or that the real one lacks, and can choose the wrong order."], "caution": "The crystal's structure or ground state is in some doubt; see the notes after the results.", "structure": {"cell": {"a": 2.978, "c": 15.386}, "sites": [["Fe", "4e", 0, 0, 0.4003], ["Rh", "2a", 0, 0, 0], ["Rh", "4e", 0, 0, 0.1907]], "relaxed_in": "r²SCAN", "starting_structure": "a calculated one from the Alexandria database"}, "values": {"plasma_frequency_eV": 5.15, "rms_fermi_velocity_1e5_m_per_s": 7.11, "resistivity_times_mean_free_path_1e-16_ohm_m2": 14.9, "lowest_plasma_frequency_eV": 4.54, "highest_plasma_frequency_eV": 5.44, "resistivity_times_mean_free_path_along_best_axis_1e-16_ohm_m2": 12.8, "resistivity_times_mean_free_path_along_worst_axis_1e-16_ohm_m2": 22.4, "spin_polarisation_of_current_percent": 66}, "ground_state": {"method": "r²SCAN", "program": "dft", "energy_above_hull_meV_per_atom": 12, "magnetic_order": "ferromagnetic"}, "notes_on_the_results": {"notes": ["The plasma frequency is 5.44 eV in the ab plane and 4.54 along c, with a root mean square of 5.15.", "The resistivity times λ is 12.8 × 10⁻¹⁶ Ω m² in the ab plane and 22.4 along c, with a harmonic mean of 14.9.", "The mean plasma frequency is 4.69 eV for the majority spin and 2.14 eV for the minority spin, which add in squares. In these sums the two spins have 0.11 and 0.16 states per eV and atom, with root-mean-square velocities of 10.0 and 3.87 × 10⁵ m/s. With one relaxation time, the current's spin polarisation is 66%, in favour of the majority spin.", "The remaining notes are on the crystal's structure and ground state.", "The crystal's relaxation moved far from the starting structure.", "The ground state leaves out spin–orbit coupling, which is strong on Rh, and can change or remove the moments, and with them the order and any gap."]}, "run_times": {"this_property": ["r²SCAN single point with band energies (5 atoms, 1,600 k-points, bands at 106 k-points, spin-polarised): 25 s on 4 vCPUs (AMD EPYC).", "r²SCAN single point with band energies, 2 runs (5 atoms, 1,600 k-points, spin-polarised): 12 s (bands at 273 k-points) and 15 s (bands at 320 k-points) on 16 vCPUs (AMD EPYC).", "BoltzTraP2, band interpolation and Boltzmann transport, 2 runs (5 atoms, 11 bands): 29 s (273 irreducible k-points) and 33 s (106 irreducible k-points) on 4 vCPUs (AMD EPYC).", "Together these used 13 vCPU-minutes."]}}